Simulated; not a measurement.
{"formula": "Na6TiBr8", "space_group": "R-3m", "property": "band gap", "method": {"name": "HSE06, without phonons or spin–orbit coupling", "program": "dft", "known_error": "In our tests on 44 magnetic insulators of 3d metals, HSE06 missed the measured gap, mostly an edge of absorption, by 0.7 eV on average, and was usually too wide."}, "notes": ["The least direct gap is taken within one spin.", "Excitations within a partly filled d shell can absorb light far below this gap.", "Coordinates of k are in the reciprocal axes of the conventional cell.", "The remaining notes are on the crystal's structure and ground state.", "r²SCAN+U+rVV10 can choose the wrong magnetic order, or give one to a crystal that really has none.", "With a U, an order of the d orbitals can distort a crystal far more than it really does."], "caution": "The crystal's structure or ground state is in some doubt; see the notes after the results.", "structure": {"cell": {"a": 8.303, "c": 20.233}, "sites": [["Na", "9d", 0.5, 0, 0.5], ["Na", "9e", 0.5, 0, 0], ["Ti", "3a", 0, 0, 0], ["Br", "6c", 0, 0, 0.2499], ["Br", "18h", 0.1565, 0.8435, 0.078]], "relaxed_in": "r²SCAN+U+rVV10 (U = 1.4 eV on Ti)", "starting_structure": "a calculated one, made by putting other elements into a structure from the Materials Project or the Crystallography Open Database and relaxing it with the learned potential PET-OMat"}, "values": {"band_gap_eV": 2.87, "gap_type": "indirect", "valence_top_at": "zone-boundary point k = (0, 0.5, 1)", "conduction_bottom_at": "Γ", "least_direct_gap_eV": 2.98, "least_direct_gap_at": "Γ", "sizes_of_the_largest_moments_within_atomic_spheres_μB": {"Ti": 1.65}}, "ground_state": {"method": "r²SCAN+U+rVV10", "program": "dft", "energy_above_hull_meV_per_atom": 6, "band_gap_eV": 2.29, "magnetic_order": "ferromagnetic", "kind_of_order_is_decided_in_this_method": false}, "notes_on_the_results": {"notes": ["Both edges belong to the majority spin.", "The remaining notes are on the crystal's structure and ground state.", "The crystal's structure is within 0.1 Å of space group Fm-3m.", "The crystal's relaxation began in space group Fm-3m with 15 atoms in the primitive cell, and didn't keep that symmetry.", "The magnetic order is undecided, since the lowest states are too close to rank with confidence. The spins lie 8.3 Å or more apart and hardly couple, so they would be paramagnetic at all but the lowest temperatures.", "The gap depends on the order: in r²SCAN+U+rVV10 and on the same k-points, another state, with opposed spins and no net moment, has a gap that is 0.08 eV wider."]}, "run_times": {"this_property": ["HSE06 single point with band energies (15 atoms, 16 k-points, bands at 2 k-points, spin-polarised): 52 s on 16 vCPUs (Intel Xeon)."]}}